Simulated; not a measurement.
{"formula": "PtS", "space_group": "P4_2/m", "property": "band gap's change with temperature", "method": {"name": "the non-adiabatic theory of Allen, Heine and Cardona, with r²SCAN's electrons and harmonic phonons from displaced atoms in a supercell, and a learned potential's thermal expansion", "program": "VASP 6.6.1, with our DFT code for the Born charges, the electronic permittivity and the expansion's effect on the gap; UPET 0.3.1 for the learned potentials; phonopy 4.13.0 to test the phonons; and our own scripts for the force constants, the longest polar waves, Fröhlich's estimate and the expansion", "known_error": "In our tests on tetrahedral group IV, III–V and II–VI semiconductors, 12 slopes near 300 K were typically 12% off measurement, mostly too gentle, and 15 zero-point shifts 40% off (most against the values in Miglio et al., arXiv:2011.12765), mostly too large in size, but other crystals may err far more: in LiH the method missed nearly all of the gap's measured fall from 0 to 300 K."}, "notes": ["Each shift, and each change of the cell, is from the static crystal, whose atoms are at rest. A band edge's shift is positive upward in energy. The edges' wave vectors are the ground state's, and a real or warm crystal may order its valleys otherwise. Excitons, spin–orbit coupling and the phonons' anharmonicity are left out.", "The thermal expansion is by the quasi-harmonic approximation to first order, in the learned potential PET-OMAD, on a structure that the potential relaxed and DFT didn't. Its strains are put on the cell that is given, and DFT gives their effect on the gap.", "Such potentials' expansions are typically 10 to 20% off measurement, and sometimes far more, and they often err on which axis expands more.", "The phonons were calculated in one supercell, of 64 atoms and with one wave vector for its electrons, and interpolated to a mesh of 12×12×12, with a correction for longer polar waves.", "With Pt, spin–orbit coupling can change an edge and its shift.", "Fröhlich's binding, αħω, is what the field of the polar phonons alone would give a carrier at its band edge, and is only for comparison. Its mass is the square of the mean of √m over directions and over the edge's bands, a polar phonon's energy from the edge.", "The gap at 300 K is the ground state's gap without spin–orbit coupling plus the shift, so it has that gap's error.", "The remaining notes are on the crystal's structure and ground state.", "A real form can lie above another if it is made at high pressure or temperature. DFT can also misrank two forms, as r²SCAN puts rutile above anatase, and hcp Co above bcc."], "caution": "Some of these results are doubtful; see the notes after them.", "values": {"slope_at_300_K_meV_per_K": -0.17, "zero_point_shift_meV": -31, "shift_at_300_K_meV": -66, "change_from_0_to_300_K_meV": -35, "band_gap_at_300_K_in_r²SCAN_eV": 0.4, "by_vibrations_at_a_fixed_lattice": {"slope_at_300_K_meV_per_K": -0.15, "zero_point_shift_meV": -24, "shift_at_300_K_meV": -55}, "by_thermal_expansion": {"slope_at_300_K_meV_per_K": -0.03, "zero_point_shift_meV": -6, "shift_at_300_K_meV": -12}, "valence_edge_at_a_fixed_lattice": {"at": "Z", "slope_at_300_K_meV_per_K": 0.05, "zero_point_shift_meV": 9, "shift_at_300_K_meV": 20}, "conduction_edge_at_a_fixed_lattice": {"at": "Γ", "slope_at_300_K_meV_per_K": -0.09, "zero_point_shift_meV": -15, "shift_at_300_K_meV": -35}, "frohlich_coupling": {"hole": 0.088, "electron": 0.076}, "frohlich_binding_meV": {"hole": 2, "electron": 2}, "frohlich_mass_m_e": {"hole": 0.96, "electron": 0.72}, "mean_electronic_permittivity": 15.8, "mean_static_permittivity": 16.7, "mean_polar_phonon_meV": 20, "mean_phonon_meV": 30, "rms_displacement_along_one_axis_pm": {"S": {"0 K": 4.1, "300 K": 6.5}, "Pt": {"0 K": 2.8, "300 K": 6.4}}, "volume_change_in_a_learned_potential_percent": {"0 K": 0.39, "300 K": 0.67}, "axes_change_at_300_K_in_a_learned_potential_percent": {"a": 0.21, "c": 0.24}}, "measured": ["Measured on PtS (tetragonal, B17, P42/mmc): band gap 0.64 eV (polycrystal, thermal gap, p-type).", "Measured on PtS (P42/mmc): band gap 0.64 eV (thermal gap)."], "structure": {"cell": {"a": 6.45, "c": 6.616}, "sites": [["Pt", "2c", 0, 0.5, 0], ["Pt", "2e", 0, 0, 0.25], ["Pt", "4j", 0.4709, 0.2556, 0], ["S", "8k", 0.1937, 0.3072, 0.2269]], "relaxed_in": "r²SCAN", "starting_structure": "a calculated one from the Materials Project"}, "ground_state": {"method": "r²SCAN", "program": "our DFT code", "energy_above_hull_meV_per_atom": 36, "band_gap_eV": 0.46, "band_gap_with_spin_orbit_eV": 0.39, "magnetic_order": "none"}, "notes_on_the_results": {"notes": ["A second learned potential, PET-MAD, gives its own expansion, likewise of a structure that it relaxed, which moves the gap by −7 meV at 0 K and −12 meV at 300 K, with a slope of −0.026 meV/K.", "Halving that mesh moves the shifts at 0 and 300 K by 1 and 0 meV, and the slope by 0.01 meV/K.", "Another valley lies close to the valence edge, and may shift differently.", "The gap is narrower than any on which the supercell's one wave vector has been tested, so that may screen the vibrations wrongly.", "In VASP's runs for the vibrations, the gap between the wave vectors of the ground state's edges is 0.39 eV before any shift.", "The remaining notes are on the crystal's structure and ground state.", "The crystal lies 36 meV per atom above another structure of this formula, a measured one (COD 1011334) in space group P4_2/mmc.", "In r²SCAN, a gap as narrow as this crystal's is often half the real one, or less."]}, "run_times": {"this_property": ["Our DFT code, r²SCAN DFPT permittivity and Born charges with their ground state (16 atoms, 128 k-points, further k-points of its own for the field's response): 70 s on 16 vCPUs (AMD EPYC).", "The learned potential PET-OMAD, relaxation, and quasi-harmonic phonons in supercells (16-atom unit cell): 3.0 min on 4 vCPUs (AMD EPYC).", "Our DFT code, r²SCAN single point, 7 runs (16 atoms, 128 k-points): 10 to 13 s each on 4 vCPUs (AMD EPYC), summing to 78 s.", "Our DFT code, r²SCAN single point with band energies, 7 runs (16 atoms, 96 k-points, bands at 32 k-points): 5 to 11 s each on 16 vCPUs (AMD EPYC), summing to 53 s.", "Our DFT code, r²SCAN single point with band energies, 3 runs (16 atoms, 96 k-points): from 15 s to 18 s (both of those: bands at 28 k-points) on 4 vCPUs (AMD EPYC), summing to 49 s.", "The learned potential PET-MAD, relaxation, and quasi-harmonic phonons in supercells (16-atom unit cell): 3.3 min on 4 vCPUs (AMD EPYC)."]}}